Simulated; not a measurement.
{"formula": "NaCu2TaSe4", "space_group": "P-42m", "property": "spin–orbit splittings at the band edges", "method": {"name": "r²SCAN with spin–orbit coupling", "program": "dft", "known_error": "In our tests on 11 semiconductors with no atom heavier than tellurium, r²SCAN's split-off energies were typically 5% under the measured ones (in Carrier and Wei, arXiv:cond-mat/0403409), while its gaps are usually too narrow, and its spin splittings have had only one test against measurement (Sakano et al., arXiv:1205.3005)."}, "notes": ["The bands, and so the gap, were made self-consistent with spin–orbit coupling, with no atom moved.", "Coordinates of k are in the reciprocal axes of the conventional cell.", "The remaining notes are on the crystal's structure and ground state.", "r²SCAN+rVV10 puts Cu's and Ag's filled d levels too high, so such a compound's gap is typically 0.6 to 1.1 eV too narrow, and can close."], "values": {"r²SCAN_gap_without_the_coupling_eV": 1.77, "r²SCAN_gap_with_the_coupling_eV": 1.75, "valence_top_at": "near k = (0.5, 0.5, 0.25)", "conduction_bottom_at": "near k = (0.49, 0.02, 0.01)", "valence_spin_splitting_meV": 0, "conduction_spin_splitting_meV": 12, "conduction_spin_splitting_coefficient_α_eV_Å": 0.26}, "structure": {"cell": {"a": 5.631, "c": 6.999}, "sites": [["Na", "1a", 0, 0, 0], ["Cu", "2f", 0.5, 0, 0.5], ["Ta", "1c", 0, 0, 0.5], ["Se", "4n", 0.2507, 0.2507, 0.3011]], "relaxed_in": "r²SCAN+rVV10", "starting_structure": "a calculated one from the Open Quantum Materials Database"}, "ground_state": {"method": "r²SCAN+rVV10", "program": "dft", "energy_above_hull_meV_per_atom": 42, "magnetic_order": "none"}, "notes_on_the_results": {"notes": ["Without the coupling, neither edge is a threefold level that lies clear of the other bands, so no split-off energy is given.", "Spins at the valence edge: the band's two branches lie within 1 meV of each other. The edge is a valley away from the k-points at which time reversal makes them meet, so it has no linear coefficient.", "Spins at the conduction edge: the band's two branches lie 12 meV apart. The edge lies 0.025 Å⁻¹ from X, where time reversal makes them meet, and 3.4 meV lower than the band there. Near X they part by 2αk, with a linear coefficient α of 0.26 eV Å along [0 1 0], 0.16 along [0 0 1], and next to nothing at right angles to both. The spins turn the opposite way to k as k goes round the point, in Dresselhaus's pattern. Their component along any one axis makes up at most 72% of their squared length, with each direction of k weighted by its splitting squared. The points that are equivalent to it, or nearly, have other axes, and over them all the share is 37%. Rashba's pattern makes up 0% of the spins' squared length, with the same weights."]}, "run_times": {"this_property": ["r²SCAN single point, 2 runs (8 atoms): 9 s (48 k-points) and 16 s (192 k-points) on 4 vCPUs (Intel Xeon).", "r²SCAN single point with band energies, 2 runs (8 atoms, 48 k-points): 17 s (bands at 39 k-points) and 17 s (bands at 7 k-points) on 4 vCPUs (Intel Xeon).", "r²SCAN+SOC single point with band energies (8 atoms, 48 k-points, with a search for the band edges over many further k-points): 27 s on 16 vCPUs (AMD EPYC).", "Together these used 11 vCPU-minutes."]}}